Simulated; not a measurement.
{"material": "monolayer TiS₃ on RuAl(110)", "family": "contacts to monolayer semiconductors", "design": {"channel": "TiS3", "contact": "RuAl", "face": null}, "system": "monolayer TiS₃ on RuAl(110)", "channel": "TiS₃", "contact": "RuAl", "contact_structure": "B2", "contact_face": "(110)", "method": "One unstrained sheet on a slab of the contact, relaxed in r²SCAN+rVV10 by our DFT code, with 0.1 eV of Gaussian smearing, from a structure that the learned potential PET-MAD had chosen and relaxed. The free sheet's HSE06 band edges, with spin–orbit shifts from r²SCAN in VASP, are placed by the electrostatic potential at the sheet's innermost atoms. The values are the cells' weighted mean.", "check_against_measurements": {"summary": "Against published spectra of 18 monolayers on clean conductors (such as those of Bruix et al.), hole barriers were 0.20 eV off (root mean square, and 0.64 at worst), and the change from one channel to another 0.13 eV off, while three monolayer transistors' electron barriers (Xing et al. and Liu et al.) were 0.16 to 0.63 eV under the calculated ones. The change from one contact to another is much less sure: in those spectra it was 0.23 eV off, no better than predicting no change (0.20), and in devices, mostly of thicker flakes that were calculated as one sheet, it was 0.34 eV off against 0.42, a gain that rests on one laboratory's series, with only 5 of 14 large calculated changes measured at half their size or more. One more measured contact gave no result, as its relaxation didn't settle. A later comparison, with one spectrum each of MoSSe, WSSe, PtTe₂, phosphorene, arsenene and PbI₂ (such as that of Sakano et al.), was worse: their hole barriers were 0.38 eV off (0.73 for phosphorene), and a change of channel 0.41 eV, against 0.73 for predicting none. Beyond those, only the dichalcogenides of Mo and W, PtSe₂, InSe and GaSe were compared. The other properties, the metallic compounds and most of the other contacts weren't.", "properties": {"electron barrier": {"bar": "missed, with an error of 0.23 eV in a change of contact in spectra, against 0.20 for predicting no change, though it met the bar in devices and, over all the spectra, for a change of channel", "least_change_taken_as_resolved": "0.45 eV"}, "hole barrier": {"bar": "missed, with an error of 0.23 eV in a change of contact in spectra, against 0.20 for predicting no change, though it met the bar in devices and, over all the spectra, for a change of channel", "least_change_taken_as_resolved": "0.45 eV"}}, "failed": {"a barrier's change between two contacts, against spectra": "an error in a change of 0.23 eV, against a bar of 0.40 and 0.20 for predicting no change, though it beat that against devices"}}, "limits": "This is an ideal, clean and static contact to an undoped sheet, unlike a metal that is evaporated straight onto one. The free sheet's edges are moved rigidly, which leaves out the contact's screening of the gap and the mixing of their states. Barriers read from transistors can be far lower. Only pure Fe, Co and Ni have spin, and no charge density wave is looked for, though a contact's free top layer can relax into one. The sheet can shift one thin slab's work function by up to about 0.3 eV.", "caution": "Some of these results are doubtful; see the notes after them.", "definitions": "The electron barrier is the sheet's conduction edge less the Fermi level, and the hole barrier the Fermi level less its valence edge. The spacing is between the two facing planes of atoms. The work of separation parts the two without letting either relax.", "free_sheet": {"structure": "ZrSe₃ type", "lattice_A": [3.401, 5.006], "ionisation_energy_eV": 5.817, "electron_affinity_eV": 4.702}, "values": {"electron_barrier_eV": 0.034, "hole_barrier_eV": 1.081, "work_function_of_slab_underside_eV": 4.835, "vacuum_level_change_on_adding_sheet_eV": 0.05, "rigid_work_of_separation_J_per_m2": 3.044, "spacing_between_outer_planes_A": 2.061}, "cells": [{"contact_thickness": "5 planes", "contact_strains": [0.03, -0.0104], "area_A2": 51.08, "weight": 0.5, "values": {"electron_barrier_eV": 0.031, "hole_barrier_eV": 1.084, "work_function_of_slab_underside_eV": 4.836, "vacuum_level_change_on_adding_sheet_eV": 0.047, "rigid_work_of_separation_J_per_m2": 3.066, "spacing_between_outer_planes_A": 2.059}, "largest_force_eV_per_A": 0.025, "structure_from_learned_potential": {"cell_A": [[3.401, 5.006, 0.0], [-6.802, 5.006, 0.0], [0.0, 0.0, 30.174]], "symbols": ["Ti", "Ti", "S", "S", "S", "S", "S", "S", "Ti", "Ti", "S", "S", "S", "S", "S", "S", "Ti", "Ti", "S", "S", "S", "S", "S", "S", "Ru", "Ru", "Ru", "Ru", "Al", "Al", "Al", "Al", "Ru", "Ru", "Ru", "Ru", "Al", "Al", "Al", "Al", "Ru", "Ru", "Ru", "Ru", "Al", "Al", "Al", "Al", "Ru", "Ru", "Ru", "Ru", "Al", "Al", "Al", "Al", "Ru", "Ru", "Ru", "Ru", "Al", "Al", "Al", "Al"], "positions_A": [[-6.726, 14.486, 21.647], [-5.069, 16.973, 18.917], [-6.63, 15.37, 17.452], [-5.042, 15.503, 23.162], [-6.806, 18.145, 17.23], [-5.026, 18.476, 23.131], [-6.726, 16.979, 20.684], [-4.963, 14.49, 19.92], [-3.331, 9.51, 21.658], [-1.554, 11.896, 18.882], [-3.467, 10.919, 17.624], [-1.616, 10.504, 23.132], [-3.231, 13.013, 17.475], [-1.598, 13.492, 23.173], [-3.235, 12.017, 20.759], [-1.659, 9.468, 19.863], [-3.299, 14.507, 21.709], [-1.596, 17.041, 19.166], [-3.569, 15.757, 17.138], [-1.607, 15.534, 23.174], [-3.287, 18.247, 17.676], [-1.627, 18.47, 23.147], [-3.382, 16.988, 20.744], [-1.636, 14.538, 19.886], [-1.747, 5.068, 15.487], [1.678, 2.574, 15.532], [-3.353, 2.484, 15.527], [0.025, -0.03, 15.58], [-2.483, 7.482, 15.195], [0.917, 4.994, 15.196], [-4.295, 5.024, 15.229], [-0.868, 2.51, 15.205], [-3.401, 6.258, 13.269], [0.0, 3.754, 13.269], [-5.102, 3.754, 13.269], [-1.7, 1.252, 13.269], [2.551, 3.754, 13.272], [-0.85, 6.258, 13.272], [0.85, 1.252, 13.272], [-2.551, 3.754, 13.272], [1.7, 2.503, 11.167], [-1.7, 5.006, 11.167], [0.0, 0.0, 11.167], [-3.401, 2.503, 11.167], [0.85, 5.006, 11.169], [-2.551, 7.509, 11.169], [-0.85, 2.503, 11.169], [-4.251, 5.006, 11.169], [0.0, 3.754, 9.088], [-3.401, 6.258, 9.088], [-1.7, 1.252, 9.088], [-5.102, 3.754, 9.088], [-0.85, 6.258, 9.065], [2.551, 3.754, 9.065], [-2.551, 3.754, 9.065], [0.85, 1.252, 9.065], [-1.7, 5.006, 7.0], [1.7, 2.503, 7.0], [-3.401, 2.503, 7.0], [0.0, 0.0, 7.0], [-2.551, 7.509, 7.03], [0.85, 5.006, 7.03], [-4.251, 5.006, 7.03], [-0.85, 2.503, 7.03]]}, "structure_after_dft": {"cell_A": [[3.401, 5.006, 0.0], [-6.802, 5.006, 0.0], [0.0, 0.0, 30.174]], "symbols": ["Ti", "Ti", "S", "S", "S", "S", "S", "S", "Ti", "Ti", "S", "S", "S", "S", "S", "S", "Ti", "Ti", "S", "S", "S", "S", "S", "S", "Ru", "Ru", "Ru", "Ru", "Al", "Al", "Al", "Al", "Ru", "Ru", "Ru", "Ru", "Al", "Al", "Al", "Al", "Ru", "Ru", "Ru", "Ru", "Al", "Al", "Al", "Al", "Ru", "Ru", "Ru", "Ru", "Al", "Al", "Al", "Al", "Ru", "Ru", "Ru", "Ru", "Al", "Al", "Al", "Al"], "positions_A": [[-6.755, 14.485, 21.598], [-5.108, 16.933, 18.898], [-6.635, 15.368, 17.468], [-5.074, 15.509, 23.131], [-6.79, 18.12, 17.267], [-5.05, 18.483, 23.095], [-6.763, 16.975, 20.648], [-4.983, 14.489, 19.878], [-3.359, 9.512, 21.606], [-1.606, 11.837, 18.818], [-3.55, 10.913, 17.566], [-1.641, 10.508, 23.089], [-3.214, 13.042, 17.471], [-1.616, 13.502, 23.147], [-3.256, 12.024, 20.733], [-1.685, 9.455, 19.82], [-3.32, 14.517, 21.673], [-1.602, 17.032, 19.14], [-3.567, 15.724, 17.106], [-1.624, 15.542, 23.146], [-3.322, 18.228, 17.672], [-1.653, 18.478, 23.113], [-3.404, 16.98, 20.723], [-1.664, 14.536, 19.851], [-1.764, 5.041, 15.491], [1.68, 2.547, 15.581], [-3.348, 2.516, 15.512], [0.022, -0.007, 15.518], [-2.489, 7.486, 15.195], [0.926, 4.972, 15.19], [-4.304, 5.04, 15.231], [-0.865, 2.513, 15.206], [-3.401, 6.258, 13.271], [0.0, 3.754, 13.271], [-5.102, 3.754, 13.271], [-1.7, 1.252, 13.271], [2.551, 3.754, 13.295], [-0.85, 6.258, 13.295], [0.85, 1.252, 13.295], [-2.551, 3.754, 13.295], [1.7, 2.503, 11.191], [-1.7, 5.006, 11.191], [0.0, 0.0, 11.191], [-3.401, 2.503, 11.191], [0.85, 5.006, 11.187], [-2.551, 7.509, 11.187], [-0.85, 2.503, 11.187], [-4.251, 5.006, 11.187], [0.0, 3.754, 9.121], [-3.401, 6.258, 9.121], [-1.7, 1.252, 9.121], [-5.102, 3.754, 9.121], [-0.85, 6.258, 9.098], [2.551, 3.754, 9.098], [-2.551, 3.754, 9.098], [0.85, 1.252, 9.098], [-1.7, 5.006, 7.018], [1.7, 2.503, 7.018], [-3.401, 2.503, 7.018], [0.0, 0.0, 7.018], [-2.551, 7.509, 7.062], [0.85, 5.006, 7.062], [-4.251, 5.006, 7.062], [-0.85, 2.503, 7.062]]}}, {"contact_thickness": "6 planes", "contact_strains": [0.03, -0.0104], "area_A2": 51.08, "weight": 0.5, "values": {"electron_barrier_eV": 0.036, "hole_barrier_eV": 1.079, "work_function_of_slab_underside_eV": 4.834, "vacuum_level_change_on_adding_sheet_eV": 0.054, "rigid_work_of_separation_J_per_m2": 3.022, "spacing_between_outer_planes_A": 2.062}, "largest_force_eV_per_A": 0.03, "structure_from_learned_potential": {"cell_A": [[3.401, 5.006, 0.0], [-6.802, 5.006, 0.0], [0.0, 0.0, 32.274]], "symbols": ["Ti", "Ti", "S", "S", "S", "S", "S", "S", "Ti", "Ti", "S", "S", "S", "S", "S", "S", "Ti", "Ti", "S", "S", "S", "S", "S", "S", "Ru", "Ru", "Ru", "Ru", "Al", "Al", "Al", "Al", "Ru", "Ru", "Ru", "Ru", "Al", "Al", "Al", "Al", "Ru", "Ru", "Ru", "Ru", "Al", "Al", "Al", "Al", "Ru", "Ru", "Ru", "Ru", "Al", "Al", "Al", "Al", "Ru", "Ru", "Ru", "Ru", "Al", "Al", "Al", "Al", "Ru", "Ru", "Ru", "Ru", "Al", "Al", "Al", "Al"], "positions_A": [[-6.72, 14.488, 23.744], [-5.067, 16.969, 21.014], [-6.631, 15.37, 19.548], [-5.034, 15.504, 25.261], [-6.806, 18.142, 19.327], [-5.02, 18.476, 25.225], [-6.722, 16.978, 22.782], [-4.958, 14.492, 22.016], [-3.325, 9.511, 23.756], [-1.555, 11.896, 20.982], [-3.463, 10.916, 19.72], [-1.61, 10.503, 25.234], [-3.232, 13.01, 19.568], [-1.591, 13.49, 25.266], [-3.233, 12.018, 22.857], [-1.654, 9.469, 21.961], [-3.293, 14.509, 23.806], [-1.59, 17.04, 21.26], [-3.569, 15.755, 19.23], [-1.6, 15.532, 25.274], [-3.287, 18.245, 19.772], [-1.621, 18.47, 25.241], [-3.377, 16.988, 22.839], [-1.63, 14.537, 21.982], [-1.747, 5.068, 17.582], [1.677, 2.573, 17.626], [-3.353, 2.484, 17.62], [0.026, -0.032, 17.674], [-2.485, 7.483, 17.288], [0.917, 4.994, 17.289], [-4.294, 5.023, 17.321], [-0.869, 2.511, 17.297], [-3.401, 6.258, 15.361], [0.0, 3.754, 15.361], [-5.102, 3.754, 15.361], [-1.7, 1.252, 15.361], [2.551, 3.754, 15.372], [-0.85, 6.258, 15.372], [0.85, 1.252, 15.372], [-2.551, 3.754, 15.372], [1.7, 2.503, 13.275], [-1.7, 5.006, 13.275], [0.0, 0.0, 13.275], [-3.401, 2.503, 13.275], [0.85, 5.006, 13.253], [-2.551, 7.509, 13.253], [-0.85, 2.503, 13.253], [-4.251, 5.006, 13.253], [0.0, 3.754, 11.155], [-3.401, 6.258, 11.155], [-1.7, 1.252, 11.155], [-5.102, 3.754, 11.155], [-0.85, 6.258, 11.188], [2.551, 3.754, 11.188], [-2.551, 3.754, 11.188], [0.85, 1.252, 11.188], [-1.7, 5.006, 9.1], [1.7, 2.503, 9.1], [-3.401, 2.503, 9.1], [0.0, 0.0, 9.1], [-2.551, 7.509, 9.057], [0.85, 5.006, 9.057], [-4.251, 5.006, 9.057], [-0.85, 2.503, 9.057], [-3.401, 6.258, 7.0], [0.0, 3.754, 7.0], [-5.102, 3.754, 7.0], [-1.7, 1.252, 7.0], [2.551, 3.754, 7.038], [-0.85, 6.258, 7.038], [0.85, 1.252, 7.038], [-2.551, 3.754, 7.038]]}, "structure_after_dft": {"cell_A": [[3.401, 5.006, 0.0], [-6.802, 5.006, 0.0], [0.0, 0.0, 32.274]], "symbols": ["Ti", "Ti", "S", "S", "S", "S", "S", "S", "Ti", "Ti", "S", "S", "S", "S", "S", "S", "Ti", "Ti", "S", "S", "S", "S", "S", "S", "Ru", "Ru", "Ru", "Ru", "Al", "Al", "Al", "Al", "Ru", "Ru", "Ru", "Ru", "Al", "Al", "Al", "Al", "Ru", "Ru", "Ru", "Ru", "Al", "Al", "Al", "Al", "Ru", "Ru", "Ru", "Ru", "Al", "Al", "Al", "Al", "Ru", "Ru", "Ru", "Ru", "Al", "Al", "Al", "Al", "Ru", "Ru", "Ru", "Ru", "Al", "Al", "Al", "Al"], "positions_A": [[-6.768, 14.472, 23.69], [-5.117, 16.921, 20.994], [-6.644, 15.373, 19.559], [-5.084, 15.495, 25.22], [-6.794, 18.112, 19.363], [-5.064, 18.471, 25.186], [-6.775, 16.961, 22.741], [-4.998, 14.474, 21.966], [-3.372, 9.497, 23.696], [-1.616, 11.838, 20.912], [-3.558, 10.902, 19.658], [-1.654, 10.495, 25.181], [-3.225, 13.033, 19.551], [-1.631, 13.485, 25.236], [-3.28, 12.008, 22.818], [-1.695, 9.448, 21.912], [-3.335, 14.498, 23.76], [-1.628, 17.02, 21.218], [-3.559, 15.72, 19.217], [-1.638, 15.526, 25.232], [-3.343, 18.229, 19.756], [-1.668, 18.464, 25.205], [-3.417, 16.966, 22.813], [-1.677, 14.517, 21.94], [-1.763, 5.045, 17.575], [1.676, 2.544, 17.668], [-3.352, 2.508, 17.599], [0.025, -0.014, 17.604], [-2.49, 7.489, 17.291], [0.924, 4.976, 17.286], [-4.299, 5.031, 17.324], [-0.869, 2.51, 17.299], [-3.401, 6.258, 15.364], [0.0, 3.754, 15.364], [-5.102, 3.754, 15.364], [-1.7, 1.252, 15.364], [2.551, 3.754, 15.393], [-0.85, 6.258, 15.393], [0.85, 1.252, 15.393], [-2.551, 3.754, 15.393], [1.7, 2.503, 13.292], [-1.7, 5.006, 13.292], [0.0, 0.0, 13.292], [-3.401, 2.503, 13.292], [0.85, 5.006, 13.272], [-2.551, 7.509, 13.272], [-0.85, 2.503, 13.272], [-4.251, 5.006, 13.272], [0.0, 3.754, 11.177], [-3.401, 6.258, 11.177], [-1.7, 1.252, 11.177], [-5.102, 3.754, 11.177], [-0.85, 6.258, 11.208], [2.551, 3.754, 11.208], [-2.551, 3.754, 11.208], [0.85, 1.252, 11.208], [-1.7, 5.006, 9.132], [1.7, 2.503, 9.132], [-3.401, 2.503, 9.132], [0.0, 0.0, 9.132], [-2.551, 7.509, 9.088], [0.85, 5.006, 9.088], [-4.251, 5.006, 9.088], [-0.85, 2.503, 9.088], [-3.401, 6.258, 7.022], [0.0, 3.754, 7.022], [-5.102, 3.754, 7.022], [-1.7, 1.252, 7.022], [2.551, 3.754, 7.066], [-0.85, 6.258, 7.066], [0.85, 1.252, 7.066], [-2.551, 3.754, 7.066]]}}], "notes_on_the_results": {"notes": ["in the first cell, the atoms of the sheet's lowest plane lie from 1.74 to 2.31 Å over the contact's top plane, and the barriers are means over places that differ by up to 0.11 eV", "in the second cell, the atoms of the sheet's lowest plane lie from 1.76 to 2.30 Å over the contact's top plane, and the barriers are means over places that differ by up to 0.10 eV", "in the slab's own method the sheet's conduction edge lies at −0.34 eV from the Fermi level, so with 0.1 eV of smearing electrons enter that band and hold the Fermi level there; the electron barrier uses HSE06's edge with its spin–orbit shift, which lies at +0.37 eV from that one", "a bond in the sheet has changed by over 10%, so the barriers only say where the free sheet's edges would lie"]}, "run_times": ["starting structure from the learned potential PET-MAD, 2 runs (64 to 72 atoms): 30 to 38 s each on 16 vCPUs (Intel Xeon).", "r²SCAN+rVV10 relaxation in our DFT code, 2 runs (64 to 72 atoms): 193 to 332 s each on 16 vCPUs (AMD EPYC).", "r²SCAN+rVV10 single point in our DFT code (64 atoms): 228 s on 16 vCPUs (AMD EPYC).", "r²SCAN+rVV10 single points on the whole and its two parts in our DFT code, 2 runs (64 to 72 atoms): 179 to 210 s each on 16 vCPUs (AMD EPYC).", "r²SCAN+rVV10 single point in our DFT code (72 atoms): 112 s on 60 vCPUs (Intel Xeon)."]}